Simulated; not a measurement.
{"formula": "GdWO4Cl", "space_group": "C2/m", "property": "phonon spectrum", "method": {"name": "harmonic phonons by finite displacements in r²SCAN", "program": "The DFT code for the forces and phonopy 4.13 for the dynamical matrices, with our own scripts for the force constants, their interpolation and the sums", "known_error": "In our tests of r²SCAN on magnetic insulators, mostly with a U, the highest optical frequency at Γ, without any longitudinal shift, was typically 1% from the measured one and at worst 35% (17 crystals), and the entropy, which lacks the spins' part, up to 22% too low (4). Those tests had phonopy's usual interpolation, and not this one, which hasn't been tested against measurement. It's least sure for the softest sound waves, which it can make too stiff or too soft, and so for the displacements, above all in layers, chains or molecules."}, "notes": ["The force constants are from frozen waves at 6 distinct wavevectors, on a superlattice that is at least 12 Å across. One further wave was calculated apart, and the interpolation doesn't use it.", "The LO–TO splitting is from Born charges and ε∞ found by perturbation theory with PBEsol+U, on the crystal as relaxed in PBEsol+U, with a U of 6.2 eV on W, so the longitudinal modes and the highest frequency are less sure than the rest.", "The optical frequencies at Γ are without the shift of the longitudinal modes.", "The sums over the modes are given whether or not the crystal survives to each temperature, and leave out anharmonicity, thermal expansion and the spins' part.", "An instability between the calculated wavevectors could be missed, as could a weak one to a uniform strain.", "The Debye temperature is that of a Debye spectrum with the same mean frequency, and can lie far from the usual one, which rests on the sound waves.", "Wavevectors q are in the reciprocal axes of the conventional cell.", "The values leave out spin–orbit coupling.", "The remaining notes are on the crystal's structure and ground state.", "In a wide-gap oxide of Ti, V, Nb, Ta, Mo or W, the gap in r²SCAN is typically 0 to 15% below the measured edge of absorption, by our tests.", "r²SCAN can choose the wrong magnetic order, or give one to a crystal that really has none."], "caution": "The crystal's structure or ground state is in some doubt; see the notes after the results.", "structure": {"cell": {"a": 10.356, "b": 7.347, "c": 6.916, "beta": 107.36}, "sites": [["Gd", "4i", 0.2227, 0, 0.1154], ["W", "4i", 0.3632, 0, 0.7338], ["O", "4i", 0.2968, 0, 0.4686], ["O", "4i", 0.4582, 0, 0.1968], ["O", "8j", 0.1987, 0.3114, 0.155], ["Cl", "4i", 0.0106, 0, 0.764]], "relaxed_in": "r²SCAN", "starting_structure": "a calculated one from the Materials Project"}, "values": {"has_imaginary_modes": false, "highest_frequency_cm-1": 1004, "optical_frequencies_at_gamma_cm-1": [49, 66, 73, 83, 96, 107, 109, 122, 125, 138, 143, 146, 152, 177, 180, 200, 207, 207, 216, 216, 227, 264, 277, 297, 304, 328, 330, 332, 359, 379, 383, 781, 821, 822, 833, 858, 901, 988, 996], "highest_longitudinal_frequency_at_gamma_cm-1": 1001, "frequencies_at_zone_boundary_cm-1": {"q = (1, 0, 0)": [29, 39, 54, 55, 71, 79, 91, 93, 105, 119, 122, 130, 133, 138, 150, 154, 176, 194, 204, 211, 212, 229, 229, 232, 267, 272, 293, 302, 316, 322, 339, 360, 377, 402, 781, 822, 850, 851, 879, 927, 990, 991], "q = (0, 0, 1/2)": [31, 48, 49, 62, 69, 80, 84, 93, 98, 113, 131, 135, 140, 146, 151, 154, 169, 178, 188, 202, 207, 218, 221, 232, 278, 291, 305, 308, 312, 339, 342, 350, 379, 396, 781, 821, 826, 835, 855, 964, 999, 1002], "q = (1, 0, 1/2)": [41, 45, 64, 72, 80, 93, 93, 96, 98, 113, 129, 137, 144, 150, 156, 158, 178, 184, 196, 197, 205, 217, 221, 228, 281, 284, 288, 305, 319, 325, 348, 360, 376, 392, 782, 815, 821, 847, 906, 923, 991, 998], "q = (1/2, 1/2, 0)": [44, 44, 63, 66, 81, 91, 92, 106, 108, 111, 124, 126, 136, 148, 153, 155, 178, 179, 189, 196, 211, 228, 232, 236, 275, 288, 289, 302, 314, 327, 337, 360, 378, 386, 808, 828, 840, 853, 858, 941, 990, 992], "q = (1/2, 1/2, 1/2)": [55, 66, 71, 74, 81, 83, 93, 96, 119, 119, 122, 138, 142, 144, 154, 164, 177, 181, 185, 191, 203, 212, 227, 231, 283, 292, 294, 301, 321, 338, 341, 354, 377, 381, 802, 804, 832, 847, 901, 920, 990, 1002]}, "dispersion_cm-1": {"(ζ, 0, 0)": {"ζ = 0": [0, 0, 0, 49, 66, 73, 83, 96, 107, 109, 122, 125, 138, 146, 152, 164, 180, 182, 200, 207, 215, 216, 227, 243, 264, 284, 297, 304, 330, 332, 334, 359, 379, 383, 781, 821, 833, 851, 858, 956, 993, 996], "ζ = 1/2*": [18, 36, 56, 64, 66, 77, 87, 94, 100, 116, 130, 132, 133, 134, 137, 162, 183, 186, 193, 197, 220, 221, 229, 247, 267, 277, 293, 308, 318, 331, 337, 360, 376, 393, 781, 822, 839, 855, 863, 947, 989, 995], "ζ = 1": [29, 39, 54, 55, 71, 79, 91, 93, 105, 119, 122, 130, 133, 138, 150, 154, 176, 194, 204, 211, 212, 229, 229, 232, 267, 272, 293, 302, 316, 322, 339, 360, 377, 402, 781, 822, 850, 851, 879, 927, 990, 991]}, "(0, ζ, 0)": {"ζ = 0": [0, 0, 0, 49, 70, 73, 83, 96, 107, 109, 122, 128, 143, 146, 152, 164, 177, 180, 200, 207, 207, 216, 227, 227, 276, 277, 297, 304, 328, 330, 333, 359, 379, 383, 821, 822, 833, 858, 883, 901, 988, 996], "ζ = 1/2*": [28, 33, 62, 70, 81, 91, 92, 101, 103, 115, 123, 130, 145, 146, 150, 166, 170, 187, 189, 198, 217, 224, 225, 234, 272, 284, 289, 303, 320, 327, 331, 360, 379, 387, 806, 828, 839, 853, 888, 917, 987, 992], "ζ = 1": [29, 39, 54, 55, 71, 79, 91, 93, 105, 119, 122, 130, 133, 138, 150, 154, 176, 194, 204, 211, 212, 229, 229, 232, 267, 272, 293, 302, 316, 322, 339, 360, 377, 402, 781, 822, 850, 851, 879, 927, 990, 991]}, "(0, 0, ζ)": {"ζ = 0": [0, 0, 0, 49, 66, 73, 83, 96, 107, 109, 125, 129, 138, 143, 146, 152, 180, 193, 200, 207, 215, 216, 227, 227, 264, 294, 297, 304, 329, 330, 332, 359, 379, 396, 781, 821, 827, 833, 858, 969, 996, 1000], "ζ = 1/4*": [19, 29, 50, 54, 64, 71, 86, 93, 103, 107, 130, 135, 144, 145, 146, 150, 179, 188, 194, 203, 203, 217, 222, 235, 269, 296, 298, 314, 315, 329, 340, 356, 379, 396, 781, 821, 826, 834, 856, 967, 997, 1001], "ζ = 1/2": [31, 48, 49, 62, 69, 80, 84, 93, 98, 113, 131, 135, 140, 146, 151, 154, 169, 178, 188, 202, 207, 218, 221, 232, 278, 291, 305, 308, 312, 339, 342, 350, 379, 396, 781, 821, 826, 835, 855, 964, 999, 1002]}}, "density_of_states": {"bin_width_cm-1": 100, "percent_of_modes": [19, 28, 18, 17, 0, 0, 0, 2, 10, 7, 1]}, "mean_frequency_cm-1": 325, "mean_frequency_by_element_cm-1": {"Gd": 127, "W": 205, "O": 446, "Cl": 159}, "debye_temperature_of_the_mean_frequency_K": 623, "widest_gap_cm-1": 378, "branch_groups": [{"branches": 24, "range_cm-1": [0, 248], "kinetic_energy_percent": {"O": 31, "Gd": 25, "Cl": 24, "W": 20}}, {"branches": 8, "range_cm-1": [263, 362], "kinetic_energy_percent": {"O": 93}}, {"branches": 2, "range_cm-1": [376, 402], "kinetic_energy_percent": {"O": 90}}, {"branches": 8, "range_cm-1": [780, 1004], "kinetic_energy_percent": {"O": 92}}], "zero_point_energy_meV_per_atom": 60.4, "vibrational_free_energy_meV_per_atom": {"50 K": 60, "100 K": 57, "200 K": 42, "298 K": 19, "600 K": -89, "1000 K": -288}, "vibrational_entropy_J_per_K_mol_atoms": {"50 K": 3.1, "100 K": 8.9, "200 K": 19.0, "298 K": 26.3, "600 K": 41.4, "1000 K": 53.5}, "isochoric_heat_capacity_J_per_K_mol_atoms": {"50 K": 5.5, "100 K": 11.5, "200 K": 17.2, "298 K": 19.8, "600 K": 23.0, "1000 K": 24.2}, "isochoric_specific_heat_at_298_K_J_per_g_K": 0.314, "mean_on_site_force_constant_N_per_m": {"Gd": 182, "W": 1063, "O": 277, "Cl": 64}, "rms_displacement_along_one_axis_at_298_K_Å": {"Gd": 0.086, "W": 0.086, "O": 0.125, "Cl": 0.143}, "rms_displacement_along_one_axis_at_0_K_Å": {"Gd": 0.033, "W": 0.031, "O": 0.065, "Cl": 0.063}, "rms_displacement_by_axis_at_298_K_Å": {"Gd": {"a": 0.083, "b": 0.09, "c": 0.084}, "W": {"a": 0.079, "b": 0.098, "c": 0.077}, "O": {"a": 0.116, "b": 0.136, "c": 0.119}, "Cl": {"a": 0.098, "b": 0.202, "c": 0.103}}}, "ground_state": {"method": "r²SCAN", "program": "dft", "energy_above_hull_meV_per_atom": 0, "magnetic_order": "antiferromagnetic", "kind_of_order_is_decided_in_this_method": false}, "notes_on_the_results": {"notes": ["For the interpolation, each force constant, apart from the dipoles' part, which is summed by Ewald's method, is shared among its pair's periodic images, with weights that fall as the seventh power of their distance, and the shares are then adjusted to meet Born and Huang's conditions of rotational invariance and zero stress. That leaves the modes at the superlattice's own wavevectors as they were calculated.", "Calculated apart, the lowest mode is 9 cm⁻¹ at q = (1/4, 0, 0), where the interpolation gives 10.", "The zone's boundary is listed only where a wave doubles the cell. The softest mode there has 50% of its kinetic energy on W, 32% on Gd and 18% on O, and moves the atoms mostly along b. O moves furthest.", "The forces are those of its calculated antiferromagnetic order at 0 K.", "The dispersion's lines are in the reciprocal axes of the conventional cell, and run from Γ up to the wave that doubles the primitive cell. A point with * is interpolated, which is least sure for the lowest branches, and can make a real mode imaginary, or an imaginary one real. At ζ = 0 the longitudinal modes have their shift for that direction.", "The remaining notes are on the crystal's structure and ground state.", "The magnetic order is undecided, since the lowest states are too close to rank with confidence.", "The gap depends on the order: in r²SCAN and on the same k-points, another state, with a net moment of 7.0 μB per formula unit, has a gap that is 0.07 eV narrower."]}, "run_times": {"this_property": ["r²SCAN single point (14 atoms, 4×4×4 k-mesh, spin-polarised): 51 s on 4 vCPUs (AMD EPYC).", "r²SCAN single point, 121 runs (spin-polarised): from 14 s (14 atoms, 4×4×4 k-mesh) to 4.3 min (112 atoms, 12 k-points) on 16 vCPUs (AMD EPYC), summing to 1.7 h.", "PBEsol+U single point (14 atoms, 45 k-points, spin-polarised): 19 s on 4 vCPUs (AMD EPYC).", "PBEsol+U single point (14 atoms, 180 k-points, spin-polarised): 16 s on 16 vCPUs (AMD EPYC).", "PBEsol+U relaxation (14 atoms, 45 k-points, spin-polarised, 6 steps): 14 s on 16 vCPUs (AMD EPYC).", "PBEsol+U single point with band energies, 2 runs (14 atoms, 180 k-points, spin-polarised): 27 s (bands at 63 k-points) and 33 s (bands at 106 k-points) on 16 vCPUs (AMD EPYC).", "PBEsol+U DFPT permittivity and Born charges with their ground state (14 atoms, 60 k-points, further k-points of its own for the field's response, spin-polarised): 43 s on 16 vCPUs (AMD EPYC).", "phonopy, phonon spectrum and thermal properties from given force constants (14 atoms): 8 s on 4 vCPUs (Intel Xeon).", "phonopy, phonon spectrum and thermal properties from given force constants (14 atoms): 24 s on 1 vCPU (Intel Xeon).", "phonopy, phonon density of states from given force constants (14 atoms): 8 s on 1 vCPU (Intel Xeon).", "phonopy, phonon dispersion from given force constants (14 atoms): 1 s on 1 vCPU (Intel Xeon).", "Together these used 28 vCPU-hours."]}}